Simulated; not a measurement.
{"formula": "MgNiGe2", "space_group": "P4/nmm", "property": "orbital make-up of the electronic states", "method": {"name": "r²SCAN, with Löwdin's projections of the states", "program": "our DFT code", "known_error": "In our tests on 61 crystals, our DFT code and VASP agreed within 0.05 eV on a centre and 1 point on a share nine times in ten, but another choice of orbitals often changes a share by 10 to 60% of itself, and typically moves a centre by 0.1 eV, or by 0.3 for an early metal's d and 0.7 for a metal's p."}, "notes": ["Our DFT code projects the states on free atoms' orbitals, made orthogonal by Löwdin's method, and our own script averages over energy, so counts and shares are approximate.", "A shell's centre is the mean energy of the middle 80% of its filled states, over all its element's atoms, and its marks are the means around their 10% and 90% points. Its count includes its share of the bonds, so a formally empty shell has one too.", "Energies are from the Fermi level, and states are counted down to −12 eV, or −17 for Ge 4s and Ge 4p. A shell may have gaps between its marks, so its centre is a mean and needn't be a level. Weight in a distant band can pull a mark far out, and the centre too.", "Densities of states are of both spins, and are converged to about 5%, except beside narrow peaks and in dips. Those at the Fermi level are averaged over about 0.1 eV, so beside a steep edge they take in its tail.", "The rest of the states lies in shells that aren't named, such as most elements' outer s, or in no orbital, as between the atoms. Most metals' empty p shells aren't projected on, so their neighbours' counts and shares take in part of that weight."], "values": {"filled_shells": {"Ni 3d": {"electrons_per_atom": 9.0, "centre_eV": -2.26, "lower_mark_eV": -3.6, "upper_mark_eV": -1.1}, "Ge 4s": {"electrons_per_atom": 1.5, "centre_eV": -8.77, "lower_mark_eV": -12.1, "upper_mark_eV": -3.4}, "Ge 4p": {"electrons_per_atom": 3.1, "centre_eV": -3.86, "lower_mark_eV": -8.8, "upper_mark_eV": -0.8}}, "states_at_the_fermi_level_per_eV_per_atom": 0.3, "mean_states_per_eV_per_atom_in_ranges_from_the_fermi_level": {"−1.5 to 0 eV": 0.5, "−0.3 to 0 eV": 0.37, "0 to 0.3 eV": 0.28, "0 to 1.5 eV": 0.24}, "shares_at_the_fermi_level_percent": {"Ge 4p": 48, "Ni 3d": 34, "Ge 4s": 8, "the rest": 10}, "states_at_the_fermi_level_per_eV_per_atom_of_its_element": {"Ni 3d": 0.41, "Ge 4s": 0.046, "Ge 4p": 0.3}}, "structure": {"origin_choice": 2, "cell": {"a": 3.743, "c": 9.003}, "sites": [["Mg", "2c", 0.25, 0.25, 0.2673], ["Ni", "2c", 0.25, 0.25, 0.8273], ["Ge", "2a", 0.75, 0.25, 0], ["Ge", "2c", 0.25, 0.25, 0.5657]], "relaxed_in": "r²SCAN", "starting_structure": "a calculated one from the Alexandria database"}, "ground_state": {"method": "r²SCAN", "program": "our DFT code", "energy_above_hull_meV_per_atom": 104, "magnetic_order": "none"}, "notes_on_the_results": {"notes": ["Within 1.5 eV of the Fermi level the density of states, per eV and atom and averaged over about 0.1 eV, is highest (0.77) at the lower end of that range. Within 1.5 eV of the Fermi level it is lowest (0.18) at +1.10 eV.", "The remaining notes are on the crystal's structure and ground state.", "Another structure of this formula, one from Alexandria in space group Cmcm, lies 18 meV per atom below the crystal."]}, "run_times": {"this_property": ["Our DFT code, r²SCAN single point with density of states (8 atoms, 400 k-points, 2,592-point k-mesh for the density of states): 17 s on 16 vCPUs (Intel Xeon)."]}}